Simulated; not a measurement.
{"formula": "HfZrPdAu", "space_group": "P4mm", "property": "orbital make-up of the electronic states", "method": {"name": "r²SCAN, with Löwdin's projections of the states", "program": "our DFT code", "known_error": "In our tests on 61 crystals, our DFT code and VASP agreed within 0.05 eV on a centre and 1 point on a share nine times in ten, but another choice of orbitals often changes a share by 10 to 60% of itself, and typically moves a centre by 0.1 eV, or by 0.3 for an early metal's d and 0.7 for a metal's p."}, "notes": ["Our DFT code projects the states on free atoms' orbitals, made orthogonal by Löwdin's method, and our own script averages over energy, so counts and shares are approximate.", "A shell's centre is the mean energy of the middle 80% of its filled states, over all its element's atoms, and its marks are the means around their 10% and 90% points. Its count includes its share of the bonds, so a formally empty shell has one too.", "Energies are from the Fermi level, and states are counted down to −12 eV, or −17 for Hf 5d and Zr 4d. A shell may have gaps between its marks, so its centre is a mean and needn't be a level. Weight in a distant band can pull a mark far out, and the centre too.", "Densities of states are of both spins, and are converged to about 5%, except beside narrow peaks and in dips. Those at the Fermi level are averaged over about 0.1 eV, so beside a steep edge they take in its tail.", "The rest of the states lies in shells that aren't named, such as most elements' outer s, or in no orbital, as between the atoms. Most metals' empty p shells aren't projected on, so their neighbours' counts and shares take in part of that weight.", "These states are calculated without spin–orbit coupling, which would split Au 5d and Hf 5d."], "values": {"filled_shells": {"Hf 5d": {"electrons_per_atom": 2.9, "centre_eV": -1.84, "lower_mark_eV": -4.7, "upper_mark_eV": -0.4}, "Zr 4d": {"electrons_per_atom": 3.1, "centre_eV": -1.81, "lower_mark_eV": -5.4, "upper_mark_eV": -0.4}, "Pd 4d": {"electrons_per_atom": 9.3, "centre_eV": -3.26, "lower_mark_eV": -5.0, "upper_mark_eV": -1.9}, "Au 5d": {"electrons_per_atom": 9.6, "centre_eV": -5.17, "lower_mark_eV": -5.9, "upper_mark_eV": -3.2}}, "states_at_the_fermi_level_per_eV_per_atom": 0.49, "mean_states_per_eV_per_atom_in_ranges_from_the_fermi_level": {"−1.5 to 0 eV": 0.86, "−0.3 to 0 eV": 0.49, "0 to 0.3 eV": 0.5, "0 to 1.5 eV": 0.43}, "shares_at_the_fermi_level_percent": {"Zr 4d": 33, "Hf 5d": 32, "Pd 4d": 5, "Au 5d": 2, "the rest": 28}, "states_at_the_fermi_level_per_eV_per_atom_of_its_element": {"Hf 5d": 0.63, "Zr 4d": 0.65, "Pd 4d": 0.1, "Au 5d": 0.041}}, "structure": {"cell": {"a": 3.446, "c": 6.398}, "sites": [["Hf", "1a", 0, 0, 0], ["Zr", "1b", 0.5, 0.5, 0.3063], ["Pd", "1b", 0.5, 0.5, 0.7898], ["Au", "1a", 0, 0, 0.5396]], "relaxed_in": "r²SCAN", "starting_structure": "a calculated one from the Alexandria database"}, "ground_state": {"method": "r²SCAN", "program": "our DFT code", "energy_above_hull_meV_per_atom": 12, "magnetic_order": "none"}, "notes_on_the_results": {"notes": ["Within 1.5 eV of the Fermi level the density of states, per eV and atom and averaged over about 0.1 eV, is highest (1.57) at −0.65 eV. It stays above half of that from −1.08 to −0.43 eV. Within 1.5 eV of the Fermi level it is lowest (0.35) at +1.00 eV."]}, "run_times": {"this_property": ["Our DFT code, r²SCAN single point with density of states (4 atoms, 600 k-points, 3,971-point k-mesh for the density of states): 45 s on 4 vCPUs (AMD EPYC)."]}}